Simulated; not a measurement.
{"formula": "LaGeBO5", "space_group": "P3_1", "property": "point defect", "of": {"defect": "Mg on La's site"}, "method": {"name": "r²SCAN supercell at one k-point, searched from several starting structures in PBEsol, corrected for its size, and set against HSE06's band edges", "program": "VASP 6.6.1, with our DFT code for the band edges and the permittivity, and pydefect 0.10.1 for the correction", "known_error": "Twenty-four acceptors' levels were 0.26 eV from measured ones on average, and mostly too deep; formation energies were 0.5 eV off for Schottky and Frenkel pairs, nearly all in halides, and a like calculation of neutral oxygen vacancies was 0.8 eV off."}, "notes": ["Charges from +1 to −1 were calculated, in a supercell of 72 atoms whose images lie 9.8 Å apart. There, at one mean-value k-point, away from Γ, VASP relaxed nine defect structures with PBEsol, and then, with r²SCAN, the best at each charge that the defect held. A relaxation stops, often at its first step in the second functional, once it is predicted to gain under 4 meV more in the first or 8 meV in the second, and that gain is counted. One that runs out of steps may have up to 50 meV left. The size correction (after Kumagai and Oba) uses a static permittivity of 11.3 to 11.8 by axis.", "Only the nearest neighbours are listed, so longer bonds may be left out.", "The remaining notes are on the crystal's structure and ground state.", "The gap in r²SCAN is typically 20 to 30% too narrow, by our tests."], "caution": "Some of these results are doubtful; see the notes after them.", "values": {"stable_charges": null, "transition_levels": null, "formation_energy_with_fermi_level_at_valence_band_top_eV": null, "formation_energy_with_fermi_level_in_mid_gap_eV": null}, "structure": {"cell": {"a": 7.016, "c": 6.866}, "sites": [["La", "3a", 0.0017, 0.412, 0], ["Ge", "3a", 0.4207, 0.006, 0.167], ["B", "3a", 0.0144, 0.8992, 0.9736], ["O", "3a", 0.0137, 0.0571, 0.11], ["O", "3a", 0.1394, 0.6126, 0.6728], ["O", "3a", 0.1549, 0.3479, 0.3452], ["O", "3a", 0.3266, 0.1419, 0.3257], ["O", "3a", 0.5478, 0.3897, 0.6564]], "relaxed_in": "r²SCAN", "starting_structure": "a measured one from the Crystallography Open Database"}, "ground_state": {"method": "r²SCAN", "program": "our DFT code", "energy_above_hull_meV_per_atom": 0, "magnetic_order": "none"}, "notes_on_the_results": {"notes": ["The band edges are HSE06's, by our DFT code, 6.1 eV apart. Aligned by the mean electrostatic potential, HSE06's valence-band top lies 0.84 eV below r²SCAN's, and its conduction-band bottom 0.37 eV above r²SCAN's, whose gap is 4.88 eV with the supercell's settings. Unless it is said below, a deep level stays put while those edges move, so its depth changes by that edge's shift.", "The defect's levels aren't settled, since at a charge of +1 the whole cell rearranged. Started from the same rearrangement, the perfect supercell gains nothing that matters in PBEsol, so the rearrangement is the defect's own, and reaches too far for this cell.", "The study goes on without counting those runs of the defect, so none of the numbers below is settled. That leaves no calculated state at a charge of +1, though one there may be stable. It may lie far lower, so any formation energy below may be far too high, and any charge beyond those that were calculated is a guess. As the Fermi level rises through the gap, the defect's charge goes from 0 to −1. (0/−1) lies 1.65 eV above the valence-band top and 4.44 eV below the conduction-band bottom: its hole traps itself on a single O (one with 2 B and 1 Mg neighbours). That comes from the closed shell's own orbital, counted from the band edge, which avoids the self-interaction that spreads such a carrier. This level moves with that edge, so HSE06's shift is no part of its depth.", "At a charge of −1, it has 6 O at 2.13 to 2.91 Å, where La had 9 O at 2.41 to 2.73 Å (of which 3 O are now 3.28 to 3.61 Å away), and lies 0.7 Å off the site. At a charge of 0 the defect has the trapped hole. 68% of its orbital is on one O, with 22% in all on two more O nearby. The first O's 2 bonds to B, of 1.47 Å, lengthen by 0.07 Å, and its bond to Mg, of 2.13 Å, lengthens by 1.26 Å. The O moves 0.50 Å relative to those neighbours.", "Formation energy, not settled: 1.54 eV with the Fermi level in mid-gap (2.94 eV at the valence-band top and −1.51 eV at the conduction-band bottom), under the conditions of growth that favour the defect most, with chemical potentials, counted from the elements at 0 K, of −5.20 eV for Mg and −8.50 eV for La, in equilibrium with O₂ gas at 1000 K and 1 bar, solid GeO₂ from the Materials Project, solid MgGeO₃ from the Materials Project and solid LaMgB₅O₁₀ from the Materials Project. Where the energy is below zero, the defect would form until it had moved the Fermi level.", "At a charge of 0 the defect can capture an electron from the conduction-band bottom, which frees 4.44 eV. Its luminescence isn't settled, since its levels aren't, so these numbers are only for information. The atoms then move, by 8.5 amu^½ Å in mass-weighted distance, and give 1.45 eV to phonons, so the emission peaks at 2.99 eV. Of that relaxation, 0.41 eV is the correction for the cell's size, mostly for the ions' polarisation beyond it. The motion and its forces are only those within the cell. By the forces that set off that motion, the phonons' mean energy is 103 meV, and so the Huang–Rhys factor is 14. That makes the band 0.91 eV wide at half its height in the cold, and 0.93 eV at 300 K. The two states' parabolas cross 1.5 eV up, which is the classical barrier to capture without light. Any error in HSE06's gap passes into these energies.", "At a charge of +1 at least one starting structure didn't settle, or rearranged the whole cell, and is left out. Much of the conduction-band bottom lies on La, whose 4f levels r²SCAN misplaces, so the defect's levels are less sure than usual.", "These further numbers aren't settled. A state at a charge of +1 isn't counted, since the whole cell rearranged. If it is counted, then by r²SCAN's own states, at +1, 0 and −1, without the trapped one, (+1/−1) lies 0.53 eV above the valence-band top."]}, "run_times": {"this_property": ["Our DFT code, r²SCAN single point (24 atoms, 4×4×4 k-mesh): 19 s on 4 vCPUs (Intel Xeon 6975P-C).", "Our DFT code, HSE06 single point with band energies (24 atoms, 18 k-points, bands at 2 k-points): 72 s on 16 vCPUs (AMD EPYC).", "Our DFT code, r²SCAN single point with band energies (24 atoms, 80 k-points, bands at 4 k-points): 22 s on 4 vCPUs (AMD EPYC).", "Our DFT code, r²SCAN DFPT Γ-point phonons, permittivity and Born charges with their ground state (24 atoms, 4×4×4 k-mesh, further k-points of its own for the field's response): 65 s on 16 vCPUs (AMD EPYC).", "pydefect, finite-size charge corrections, 25 runs: 2 to 4 s each on 4 vCPUs, summing to 68 s.", "Its runs, timed or not, include those on the perfect crystal, and any on an element, but not those behind its hull of competing phases."]}}